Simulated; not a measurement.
{"material": "amorphous Sn₅₃In₄₇ oxide", "family": "amorphous oxide semiconductors", "design": {"base": "In", "second": "Sn", "second_percent": 53, "third": null, "third_percent": 0, "fourth": null, "fourth_percent": 0}, "nominal_atomic_percent": {"In": 17.0, "O": 63.83, "Sn": 19.17}, "method": "One cell of this glass, which learned potentials quenched from the melt and DFT then relaxed. One cell's values scatter about the glass's. Springs kept the hot anions from pairing. So fast a quench leaves more disorder than a real glass has, and the composition may really crystallise or unmix. VASP then calculated the cells in r²SCAN+rVV10 at one k-point, without spin. A cell counts as relaxed if no force is over 0.15 eV/Å. A learned potential proposes how the ions follow a strain or a field, and directions in which it slides are pinned. That can leave one cell's modulus a fifth too high. The moduli are Voigt's averages, an upper bound. Neighbours are counted within 1.32 times the cation's usual distance to its three nearest anions, and their means are over the cations. The mean bond length averages each kind of bond's median. The formation energy is from the elements' crystals and molecules, whose runs had their own cutoff and k-meshes, with no correction. The electrons' responses are plain r²SCAN's. The spectrum is of independent electrons on a finer mesh, with the empty bands raised by HSE06's shift. Tauc's line is fitted where α is 30,000 to 200,000 per cm, and no gap is given where it ends well below the cells' lowest transitions. The index is at 633 nm, from ε∞ in a finite field, with that spectrum's dispersion.", "check_against_measurements": {"summary": "Against measurements on dense films and bulk glasses of oxides and oxynitrides, this method's mean error, and its root-mean-square error in a change, were: density 1% low and 5% (45 cases); Young's modulus 18% low and 21% (29 cases); index 1% high and 3% (34 cases); dielectric constant κ 3% low and 37% (76 cases); Tauc gap 13% low and 23% (31 cases, and 1 with no value). Over amorphous materials of all sorts, they were 1% high and 2% for 50 bond lengths, and 1% high and 13% for 53 coordination numbers. No formation energy or thermal conductivity was compared.", "properties": {"density": {"bar": "met", "least_change_taken_as_resolved": "12%"}, "Young's modulus": {"bar": "missed, with an error in a change of 21% (23% among films), against a bar of 11% and 64% for predicting no change", "least_change_taken_as_resolved": "26%"}, "refractive index": {"bar": "missed, with an error in a change of 4.1% among films, against a bar of 3.5% and 19% for predicting no change", "least_change_taken_as_resolved": "7%"}, "dielectric constant κ": {"bar": "missed, with an error in a change of 37% (45% among films), against a bar of 15% and 90% for predicting no change", "least_change_taken_as_resolved": "57%"}, "mean bond length": {"bar": "missed, with an error in a change of 2.7% among films, against a bar of 2% and 22% for predicting no change", "least_change_taken_as_resolved": "4%"}, "mean coordination number": {"bar": "missed, with an error in a change of 13% (15% among films), against a bar of 10% and 69% for predicting no change", "least_change_taken_as_resolved": "17%"}}}, "atoms_in_the_cell": {"In": 18, "O": 65, "Sn": 19}, "density_g_per_cm3": 6.743, "youngs_modulus_gpa": 138.101, "mean_coordination": 5.946, "mean_bond_length_angstrom": 2.118, "formation_energy_ev_per_atom": -1.783, "bulk_modulus_gpa": 122.574, "shear_modulus_gpa": 52.621, "failures": [], "structure_from_the_learned_potential": {"cubic_cell_side_angstrom": 10.985, "positions_angstrom": {"In": [[8.673, 6.977, 4.874], [4.726, 3.363, 1.992], [6.446, 6.732, 2.604], [0.631, 10.247, 5.159], [3.251, 8.233, 3.082], [2.384, 5.74, 1.46], [0.498, 0.588, 2.062], [2.016, 2.946, 10.407], [3.609, 5.695, 8.35], [4.893, 10.617, 0.593], [9.97, 4.683, 2.542], [7.796, 2.165, 1.686], [7.524, 10.106, 3.398], [5.159, 6.703, 10.921], [0.855, 4.118, 7.509], [6.771, 5.47, 7.763], [9.451, 2.263, 8.8], [8.196, 7.685, 10.182]], "O": [[9.429, 0.911, 2.043], [3.681, 7.866, 8.016], [5.999, 5.021, 1.193], [1.349, 8.01, 5.919], [6.41, 2.836, 3.068], [2.355, 6.342, 3.542], [8.412, 0.243, 5.078], [5.538, 5.163, 9.489], [9.284, 8.074, 8.387], [3.653, 1.454, 5.175], [2.582, 10.255, 10.972], [2.138, 5.407, 6.194], [5.287, 1.681, 7.51], [8.858, 9.127, 1.944], [1.934, 10.521, 6.809], [2.804, 9.825, 4.427], [8.35, 1.412, 10.467], [10.003, 7.154, 0.264], [8.177, 5.587, 3.296], [7.716, 5.413, 5.967], [6.077, 2.601, 0.032], [8.972, 3.174, 3.708], [0.454, 4.907, 0.989], [4.465, 10.238, 7.079], [10.905, 3.606, 9.481], [7.963, 0.954, 7.813], [1.9, 2.586, 6.52], [5.838, 10.958, 4.458], [4.605, 8.706, 10.365], [0.168, 1.293, 4.659], [10.385, 0.306, 8.684], [2.541, 4.043, 8.769], [2.154, 1.37, 2.998], [5.562, 10.929, 9.637], [8.749, 3.939, 0.857], [4.864, 5.181, 6.784], [3.025, 6.424, 10.344], [6.983, 0.045, 1.512], [6.523, 7.468, 8.74], [0.437, 9.717, 3.121], [1.123, 8.908, 9.029], [6.99, 9.757, 7.118], [1.7, 7.849, 1.267], [0.516, 4.231, 4.119], [10.146, 9.424, 6.444], [4.525, 9.689, 2.4], [3.12, 3.921, 0.862], [0.437, 6.08, 8.596], [7.226, 8.15, 4.05], [10.065, 3.014, 6.9], [0.788, 1.488, 0.172], [3.437, 3.876, 3.879], [10.525, 6.875, 3.315], [7.381, 2.579, 5.764], [10.785, 10.029, 0.38], [5.638, 5.36, 4.011], [2.423, 1.244, 9.011], [8.067, 9.755, 9.876], [4.12, 7.559, 5.053], [10.283, 6.444, 6.079], [7.486, 3.405, 8.813], [6.855, 7.578, 0.754], [4.442, 1.28, 1.83], [8.45, 5.612, 9.659], [4.286, 6.851, 1.884]], "Sn": [[3.93, 5.514, 5.025], [4.014, 0.332, 3.555], [7.187, 4.114, 4.433], [10.417, 5.409, 10.281], [0.05, 7.798, 7.532], [5.496, 9.16, 8.483], [7.115, 4.341, 10.65], [1.92, 2.665, 4.518], [8.787, 10.642, 0.527], [1.023, 10.922, 9.819], [10.719, 8.34, 1.791], [8.862, 10.035, 7.951], [0.833, 6.174, 4.803], [3.238, 1.112, 7.158], [3.182, 8.88, 6.284], [6.59, 0.675, 6.171], [2.557, 8.362, 10.345], [6.521, 1.634, 9.25], [9.387, 2.026, 5.284]]}}, "structure_relaxed_by_dft": {"cubic_cell_side_angstrom": 10.971, "positions_angstrom": {"In": [[8.66, 6.987, 4.903], [4.717, 3.368, 2.003], [6.44, 6.734, 2.609], [0.617, 10.242, 5.152], [3.247, 8.227, 3.068], [2.374, 5.721, 1.466], [0.502, 0.593, 2.047], [2.025, 2.932, 10.384], [3.597, 5.692, 8.336], [4.9, 10.613, 0.592], [9.95, 4.689, 2.544], [7.787, 2.164, 1.686], [7.498, 10.088, 3.392], [5.148, 6.693, 10.907], [0.853, 4.116, 7.504], [6.763, 5.452, 7.756], [9.445, 2.255, 8.787], [8.186, 7.678, 10.17]], "O": [[9.424, 0.916, 2.034], [3.707, 7.858, 7.973], [5.999, 5.015, 1.198], [1.354, 7.994, 5.913], [6.405, 2.834, 3.068], [2.352, 6.341, 3.543], [8.403, 0.233, 5.071], [5.521, 5.152, 9.476], [9.281, 8.058, 8.383], [3.658, 1.461, 5.167], [2.572, 10.247, 0.013], [2.139, 5.405, 6.199], [5.277, 1.69, 7.505], [8.834, 9.114, 1.946], [1.928, 10.51, 6.798], [2.797, 9.82, 4.41], [8.34, 1.414, 10.445], [9.998, 7.148, 0.265], [8.171, 5.597, 3.307], [7.713, 5.405, 5.967], [6.056, 2.594, 0.024], [8.963, 3.168, 3.698], [0.446, 4.901, 1.0], [4.465, 10.238, 7.055], [10.893, 3.599, 9.47], [7.953, 0.95, 7.793], [1.889, 2.578, 6.516], [5.826, 10.947, 4.445], [4.589, 8.696, 10.349], [0.165, 1.299, 4.649], [10.375, 0.293, 8.656], [2.557, 4.019, 8.747], [2.152, 1.374, 2.989], [5.562, 10.909, 9.618], [8.744, 3.942, 0.851], [4.864, 5.166, 6.773], [3.004, 6.413, 10.327], [6.973, 0.051, 1.506], [6.519, 7.452, 8.721], [0.433, 9.712, 3.115], [1.147, 8.888, 9.015], [6.97, 9.73, 7.103], [1.691, 7.838, 1.279], [0.516, 4.231, 4.112], [10.118, 9.388, 6.417], [4.54, 9.669, 2.392], [3.111, 3.907, 0.863], [0.451, 6.074, 8.611], [7.207, 8.142, 4.072], [10.048, 3.01, 6.888], [0.779, 1.486, 0.157], [3.425, 3.875, 3.875], [10.508, 6.879, 3.326], [7.355, 2.576, 5.751], [10.766, 10.007, 0.369], [5.628, 5.343, 3.999], [2.444, 1.221, 9.007], [8.053, 9.748, 9.855], [4.129, 7.555, 5.038], [10.275, 6.417, 6.095], [7.479, 3.407, 8.791], [6.847, 7.57, 0.754], [4.443, 1.286, 1.824], [8.441, 5.601, 9.648], [4.277, 6.832, 1.881]], "Sn": [[3.927, 5.513, 5.021], [4.005, 0.335, 3.542], [7.18, 4.113, 4.431], [10.396, 5.393, 10.278], [0.063, 7.78, 7.532], [5.481, 9.139, 8.467], [7.1, 4.335, 10.638], [1.911, 2.663, 4.515], [8.775, 10.631, 0.52], [1.026, 10.904, 9.796], [10.695, 8.331, 1.798], [8.843, 10.012, 7.925], [0.83, 6.17, 4.804], [3.236, 1.111, 7.147], [3.186, 8.878, 6.259], [6.57, 0.672, 6.161], [2.547, 8.352, 10.369], [6.511, 1.638, 9.229], [9.366, 2.02, 5.279]]}}, "run_times": ["melt and quench on the learned potential PET-MAD-S 1.6, 3 runs (97 atoms): 3,631 to 4,503 s each on 16 vCPUs (AMD EPYC, Intel Xeon).", "r²SCAN+rVV10 relaxation in VASP, 6 runs (97 to 102 atoms): 365 to 2,524 s each on 16 vCPUs (AMD EPYC, Intel Xeon).", "r²SCAN response to a field in VASP, 4 runs (97 to 102 atoms): 1,375 to 3,496 s each on 16 vCPUs (AMD EPYC, Intel Xeon).", "r²SCAN+rVV10 force constants in VASP, 4 runs (97 to 102 atoms): 746 to 1,271 s each on 16 vCPUs (AMD EPYC, Intel Xeon).", "r²SCAN+rVV10 elastic constants in VASP, 6 runs (97 to 102 atoms): 1,210 to 1,534 s each on 16 vCPUs (AMD EPYC, Intel Xeon).", "HSE06 levels in VASP, 4 runs (97 to 102 atoms): 204 to 294 s each on 16 vCPUs (AMD EPYC, Intel Xeon).", "r²SCAN optical spectrum in VASP, 4 runs (97 to 102 atoms): 1,239 to 1,884 s each on 16 vCPUs (AMD EPYC, Intel Xeon).", "melt and quench on the learned potential PET-MAD-S 1.6 (with VASP's single points, to correct its pressure), 3 runs (102 atoms): 2,752 to 5,753 s each on 16 vCPUs (AMD EPYC, Intel Xeon)."]}